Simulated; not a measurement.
{"formula": "TiW2", "space_group": "I4/mmm", "property": "electric field gradients and quadrupole couplings", "method": {"name": "r²SCAN", "program": "dft", "known_error": "In our tests on 74 crystals, 83 quadrupole couplings of various elements lay typically 10% from the measured ones, and within 25% four times in five, though small ones can be far off."}, "notes": ["The gradients are for atoms at rest. Vzz is the tensor's principal value of largest size. A coupling is the size of eQVzz/h, for the isotope's tabulated quadrupole moment Q (Stone, IAEA, INDC(NDS)-0833, 2021).", "Spin–orbit coupling is left out, which can move the gradients at and beside W. In our tests it moved some heavy elements' by next to nothing, and Bi's in Bi₂Se₃ by over half.", "We haven't compared a gradient at W with measurement, so the known error doesn't cover it."], "caution": "Some of these results are doubtful; see the notes after them.", "structure": {"cell": {"a": 3.161, "c": 9.565}, "sites": [["Ti", "2a", 0, 0, 0], ["W", "4e", 0, 0, 0.3269]], "relaxed_in": "r²SCAN", "starting_structure": "a calculated one from the Alexandria database"}, "values": {"sites": {"Ti": {"Vzz_1e21_V_per_m2": -0.6, "asymmetry": 0.0, "Vzz_axis": "along c", "isotope": "49Ti", "quadrupole_coupling_size_MHz": 3.58, "highest_NQR_line_MHz": 0.767}, "W": {"Vzz_1e21_V_per_m2": 2.52, "asymmetry": 0.0}}}, "ground_state": {"method": "r²SCAN", "program": "dft", "energy_above_hull_meV_per_atom": 43, "magnetic_order": "none"}, "notes_on_the_results": {"notes": ["At W, a coarser mesh of k-points may change the gradient by up to a quarter, or by 0.04 × 10²¹ V/m² where it is small.", "The remaining notes are on the crystal's structure and ground state.", "Another structure of this formula, one built by analogy with a form of Ti₂W₃Mo, in space group P-3m1, lies 33 meV per atom below the crystal."]}, "run_times": {"this_property": ["r²SCAN single point with electric field gradients (3 atoms, 21,600 k-points): 13 s on 16 vCPUs (Intel Xeon).", "r²SCAN single point with electric field gradients (3 atoms, 7,776 k-points): 19 s on 4 vCPUs (Intel Xeon).", "Together these used 4.7 vCPU-minutes."]}}